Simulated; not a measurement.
{"formula": "LaBi2Cu2O4Se2", "space_group": "I4/mmm", "property": "plasma frequency and Fermi velocity", "method": {"name": "r²SCAN+rVV10", "program": "The DFT code and BoltzTraP2 26.3.1", "known_error": "In our tests on 28 metals, its plasma frequencies missed the measured ones by 13% in the median and were mostly too high, most of all in the magnets Fe and FeSn, at 1.7 and 2.6 times the measured."}, "notes": ["BoltzTraP2 interpolated the bands from 273 irreducible k-points. The sums over the Fermi surface are at 300 K, without spin–orbit coupling. The plasma frequency is Drude's, unscreened. All electrons are taken to have one mean free path λ, which isn't calculated. Correlations that make electrons heavier are left out."], "values": {"plasma_frequency_eV": 1.79, "rms_fermi_velocity_1e5_m_per_s": 3.25, "resistivity_times_mean_free_path_1e-16_ohm_m2": 51.2, "lowest_plasma_frequency_eV": 0.24, "highest_plasma_frequency_eV": 2.18, "resistivity_times_mean_free_path_along_best_axis_1e-16_ohm_m2": 34.4, "resistivity_times_mean_free_path_along_worst_axis_1e-16_ohm_m2": null}, "structure": {"cell": {"a": 3.931, "c": 24.76}, "sites": [["La", "2a", 0, 0, 0], ["Bi", "4e", 0, 0, 0.3951], ["Cu", "4d", 0, 0.5, 0.25], ["O", "8g", 0, 0.5, 0.0614], ["Se", "4e", 0, 0, 0.1909]], "relaxed_in": "r²SCAN+rVV10", "starting_structure": "a calculated one from the Alexandria database"}, "ground_state": {"method": "r²SCAN+rVV10", "program": "dft", "energy_above_hull_meV_per_atom": 0, "magnetic_order": "none"}, "notes_on_the_results": {"notes": ["The plasma frequency is 2.18 eV in the ab plane and 0.24 along c, with a root mean square of 1.79. On their own k-mesh, these sums have 0.20 states per eV and atom at the Fermi level.", "The resistivity times λ is 34.4 × 10⁻¹⁶ Ω m² in the ab plane and 2300 along c, with a harmonic mean of 51.2. A product of over 999 isn't given as a value, since it is only rough, and the k-mesh's noise can make it far too low.", "The remaining notes are on the crystal's structure and ground state.", "The ground state's Fermi level lies about 0.4 eV below a gap of about 0.4 eV, with 1 hole between them for every 11 atoms."]}, "run_times": {"this_property": ["r²SCAN+rVV10 single point with band energies, 5 runs (11 atoms, 256 k-points): from 8 s (bands at 119 k-points) to 22 s (bands at 320 k-points) on 16 vCPUs (AMD EPYC), summing to 76 s.", "BoltzTraP2, band interpolation and Boltzmann transport, 3 runs (11 atoms, 4 bands): from 2 s (51 irreducible k-points) to 3 s (273 irreducible k-points) on 4 vCPUs (Intel Xeon), summing to 7 s.", "Together these used 21 vCPU-minutes."]}}